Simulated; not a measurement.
{"formula": "V6IrAl", "space_group": "Amm2", "property": "Mössbauer parameters", "of": {"nucleus": "193Ir"}, "method": {"name": "r²SCAN", "program": "dft", "known_error": "These runs use's own PAW data, which differ from the ground state's."}, "notes": ["Spin–orbit coupling is left out, which can move the gradients at and beside Ir. In our tests it moved some heavy elements' by next to nothing, and Bi's in Bi₂Se₃ by over half."], "caution": "The crystal's structure or ground state is in some doubt; see the notes after the results.", "structure": {"cell": {"a": 4.209, "b": 6.006, "c": 8.49}, "sites": [["V", "2a", 0, 0, 0], ["V", "2b", 0.5, 0, 0.2599], ["V", "4d", 0, 0.2358, 0.2557], ["V", "4e", 0.5, 0.2399, 0.0115], ["Ir", "2a", 0, 0, 0.5155], ["Al", "2b", 0.5, 0, 0.7607]], "relaxed_in": "r²SCAN", "starting_structure": "a calculated one from the Alexandria database"}, "values": {"sites": {"Ir": {"isomer_shift_mm_per_s": 2.07, "quadrupole_splitting_mm_per_s": -0.94, "Vzz_1e21_V_per_m2": -5.91, "asymmetry": 0.46, "Vzz_axis": "along b"}}}, "ground_state": {"method": "r²SCAN", "program": "dft", "energy_above_hull_meV_per_atom": 81, "magnetic_order": "none"}, "notes_on_the_results": {"notes": ["The parameters are for atoms at rest. Velocities are for the γ ray of 73 keV. The splitting has the sign of eQVzz, for the ground level's tabulated quadrupole moment Q of +751 mb (Stone, IAEA, INDC(NDS)-0833, 2021).", "By Löwdin's projections in the DFT code, Ir's d orbitals hold 7.84 electrons, and dxy + dx²−y² − (dxz + dyz)/2 − dz² is −0.02, with z along the axis of Vzz. These counts move charge from anions to cations, so they compare only between sites with like neighbours, and to about 0.03 electron. A positive imbalance makes Vzz more positive, but uneven p orbitals, which aren't counted, often outweigh it.", "The isomer shift is against Ir metal, from the density at the nucleus by a straight line that is fitted to the measured shifts of 7 sites. So few sites make the known error itself unsure, and five of them are complex ions, which we calculated in salts of our own choice.", "The remaining notes are on the crystal's structure and ground state.", "Another structure of this formula, one from OQMD in space group Pm-3, lies 51 meV per atom below the crystal."]}, "run_times": {"this_property": ["r²SCAN single point with electric field gradients (8 atoms, 3,920 k-points): 2.2 min on 4 vCPUs (Intel Xeon).", "r²SCAN single point with electric field gradients on a coarser k-mesh as a check (8 atoms, 1,728 k-points): 50 s on 4 vCPUs (Intel Xeon).", "r²SCAN single point (8 atoms, 768 k-points): 1.8 min on 4 vCPUs (Intel Xeon).", "Together these used 20 vCPU-minutes."]}}